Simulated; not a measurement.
{"formula": "Ba2Sr(BO3)2", "space_group": "C2/m", "property": "lattice thermal conductivity", "of": {"temperature_K": 300}, "method": {"name": "the phonons' Boltzmann equation with three-phonon, four-phonon and isotope scattering, and wave-like tunnelling between branches, on forces from r²SCAN", "program": "The DFT code, phono3py 4.13 and FourPhonon 1.3, with our own scripts for the force constants", "known_error": "In our test of r²SCAN near 300 K on 7 crystals with such strongly damped phonons, it was typically a factor of 1.4 from the measured value, and mostly too low."}, "notes": ["The crystal is taken as perfectly ordered, and any mixing of its elements on one kind of site, as in a solid solution, would usually lower the conductivity, and greatly if their masses differ widely.", "The conductivity is a mean over directions, for the perfect lattice as it is at 0 K, whether or not that survives to this temperature.", "The force constants were fitted to the forces in 128 randomly displaced supercells, with Born charges found by perturbation theory with r²SCAN.", "The strongest bonds set the cubic forces' share, which says little of a loosely held atom.", "The carriers' medians are weighted by the heat that each mode carries, and that of the free path needn't be the product of the other two. These medians follow whichever modes still carry the heat, so more scattering can raise them.", "Branches are counted from the lowest at each wavevector.", "The phonons' mesh has 770 wavevectors, and a listed mode's share of the heat is that of all its equivalent wavevectors together. The modes nearest Γ also stand for the longer waves that the mesh misses, so their shares, and those of the lowest frequencies, depend on the mesh.", "Tunnelling between branches is in the conductivity, and is left out of the shares of the heat and of the medians.", "An element's sites are numbered in the order in which the structure lists them.", "Wavevectors q are in the reciprocal axes of the conventional cell.", "The remaining notes are on the crystal's structure and ground state.", "The gap in r²SCAN is typically 20 to 30% too narrow, by our tests."], "caution": "Some of these results are doubtful; see the notes after them.", "structure": {"cell": {"a": 9.827, "b": 5.492, "c": 6.896, "beta": 119.61}, "sites": [["Ba", "4i", 0.2063, 0, 0.683], ["Sr", "2a", 0, 0, 0], ["B", "4i", 0.4485, 0, 0.2555], ["O", "4i", 0.2882, 0, 0.1666], ["O", "8j", 0.0303, 0.2825, 0.2946]], "relaxed_in": "r²SCAN", "starting_structure": "a calculated one, made by putting other elements into a structure from the Materials Project or the Crystallography Open Database and relaxing it with the learned potential PET-OMat"}, "values": {"conductivity_W_per_m_K": 1.9, "conductivity_by_axis_W_per_m_K": {"a": 2.4, "b": 1.7, "c": 1.6}, "principal_conductivities_W_per_m_K": [1.5, 1.7, 2.4], "isotopically_pure_conductivity_W_per_m_K": 1.9, "conductivity_in_100_nm_grains_W_per_m_K": 1.5, "conductivity_by_axis_within_one_100_nm_grain_W_per_m_K": {"a": 1.9, "b": 1.4, "c": 1.3}, "frequency_below_which_heat_is_carried_in_100_nm_grains_cm-1": {"50%": 54, "90%": 204}, "percent_of_heat_by_the_lowest_three_branches_in_100_nm_grains": 66, "lattice_thermal_diffusivity_mm2_per_s": 0.95, "isochoric_heat_capacity_MJ_per_m3_K": 2.0, "heat_carriers": {"median_free_path_nm": 20, "median_speed_km_per_s": 2.5, "median_lifetime_ps": 6.2, "percent_of_heat_capacity_that_carries_half_the_heat": 0.61}, "frequency_below_which_heat_is_carried_cm-1": {"50%": 46, "90%": 171}, "percent_of_heat_by_frequency_cm-1": {"0 to 50": 59, "50 to 100": 22, "100 to 150": 8, "150 to 200": 4, "200 to 250": 3, "250 to 300": 3, "over 300": 2}, "percent_of_heat_by_branch": {"1": 22, "2": 32, "3": 20, "4": 3, "5": 3, "6": 3, "7 to 33": 16}, "modes_that_carry_the_most_heat": [{"branch": 2, "at": "q = (0, 0, 1/7)", "equivalent_wavevectors": 2, "frequency_cm-1": 21, "speed_km_per_s": 3.5, "lifetime_ps": 71, "percent_of_heat": 7.3}, {"branch": 3, "at": "q = (0, 1/11, 0)", "equivalent_wavevectors": 2, "frequency_cm-1": 32, "speed_km_per_s": 5.7, "lifetime_ps": 16, "percent_of_heat": 2.9}, {"branch": 3, "at": "q = (1/5, 0, −1/7)", "equivalent_wavevectors": 2, "frequency_cm-1": 41, "speed_km_per_s": 5.4, "lifetime_ps": 12, "percent_of_heat": 2.9}, {"branch": 3, "at": "q = (1/5, 0, 0)", "equivalent_wavevectors": 2, "frequency_cm-1": 49, "speed_km_per_s": 6.1, "lifetime_ps": 7.5, "percent_of_heat": 2.3}, {"branch": 3, "at": "q = (0, 1/11, 1/7)", "equivalent_wavevectors": 4, "frequency_cm-1": 44, "speed_km_per_s": 4.6, "lifetime_ps": 7.7, "percent_of_heat": 2.2}, {"branch": 2, "at": "q = (1/5, 1/11, 0)", "equivalent_wavevectors": 4, "frequency_cm-1": 33, "speed_km_per_s": 3.5, "lifetime_ps": 12, "percent_of_heat": 2.0}, {"branch": 2, "at": "q = (0, 1/11, 1/7)", "equivalent_wavevectors": 4, "frequency_cm-1": 26, "speed_km_per_s": 2.7, "lifetime_ps": 21, "percent_of_heat": 2.0}, {"branch": 3, "at": "q = (1/5, 1/11, 0)", "equivalent_wavevectors": 4, "frequency_cm-1": 54, "speed_km_per_s": 5.4, "lifetime_ps": 5.1, "percent_of_heat": 1.9}], "heat_capacity_weighted_anharmonic_linewidth_percent_of_frequency": 4.5, "cubic_forces_at_classical_thermal_displacements_percent_of_harmonic": 14, "four_phonon_percent_of_heat_carrying_phonons_scattering": 13, "tunnelling_percent_of_conductivity": 14}, "ground_state": {"method": "r²SCAN", "program": "dft", "energy_above_hull_meV_per_atom": 0, "magnetic_order": "none"}, "notes_on_the_results": {"notes": ["The direction of the lowest principal value lies 13° from c.", "The conductivity would be 14% higher without four-phonon scattering, and unchanged in the relaxation-time approximation.", "Our own correction for the longest sound waves, which phono3py's mesh samples poorly, gives 15% of the conductivity.", "The grains' walls are taken to scatter every phonon. The conductivity in grains includes 0.27 W/(m K) of tunnelling, which was calculated again with the walls' scattering added to the modes' widths. The values by axis within one grain include tunnelling.", "Tunnelling isn't calculated again for the mean values without four-phonon scattering and with one isotope of each element, but is held at 0.27 W/(m K).", "By the fitted force constants, the lowest optical mode at Γ is 80 cm⁻¹, moving the atoms mostly along c, with 88% of its kinetic energy on Ba and 11% on O; and the lowest mode of the waves that double the cell, at q = (1/2, 1/2, 0), is 43 cm⁻¹, moving the atoms mostly along c, with 67% of its kinetic energy on Ba, 19% on Sr and 14% on O (13% on O2). A mode can be low because its atoms are heavy, so these shares needn't show which atom is held most loosely.", "At 300 K its phonons are strongly damped. Heat then also shifts their frequencies, which is left out, and can change the value by a third or more.", "A separate calculation of its harmonic spectrum, by frozen waves, found no imaginary mode at its own wavevectors."]}, "run_times": {"this_property": ["Drawing of randomly displaced supercells: 2 s on 4 vCPUs (Intel Xeon).", "r²SCAN single point, 84 runs: from 12 s (33 atoms, 2×2×2 k-mesh) to 26 s (44 atoms, 2×2×2 k-mesh) on 4 vCPUs (AMD EPYC), summing to 26 min.", "r²SCAN single point, 48 runs (55 atoms): from 6 s (6 k-points) to 13 s (2×2×2 k-mesh) on 16 vCPUs (AMD EPYC), summing to 6.8 min.", "r²SCAN DFPT permittivity and Born charges with their ground state (11 atoms, 60 k-points, further k-points of its own for the field's response): 10 s on 16 vCPUs (AMD EPYC).", "phono3py and FourPhonon, phonon Boltzmann transport with three-phonon scattering and randomly sampled four-phonon processes, after a fit of force constants to given forces (11 atoms, 770 three-phonon q-points): 6.2 min on 16 vCPUs (AMD EPYC).", "Together these used 5.3 vCPU-hours."]}}